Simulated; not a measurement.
{"formula": "AgGaAl", "space_group": "C2/m", "property": "orbital make-up of the electronic states", "method": {"name": "r²SCAN, with Löwdin's projections of the states", "program": "our DFT code", "known_error": "In our tests on 61 crystals, our DFT code and VASP agreed within 0.05 eV on a centre and 1 point on a share nine times in ten, but another choice of orbitals often changes a share by 10 to 60% of itself, and typically moves a centre by 0.1 eV, or by 0.3 for an early metal's d and 0.7 for a metal's p."}, "notes": ["Our DFT code projects the states on free atoms' orbitals, made orthogonal by Löwdin's method, and our own script averages over energy, so counts and shares are approximate.", "A shell's centre is the mean energy of the middle 80% of its filled states, over all its element's atoms, and its marks are the means around their 10% and 90% points. Its count includes its share of the bonds, so a formally empty shell has one too.", "Energies are from the Fermi level, and states are counted down to −12 eV, or −17 for Ga 4s, Ga 4p and Al 3p. A shell may have gaps between its marks, so its centre is a mean and needn't be a level. Weight in a distant band can pull a mark far out, and the centre too.", "Densities of states are of both spins, and are converged to about 5%, except beside narrow peaks and in dips. Those at the Fermi level are averaged over about 0.1 eV, so beside a steep edge they take in its tail.", "The rest of the states lies in shells that aren't named, such as most elements' outer s, or in no orbital, as between the atoms. Most metals' empty p shells aren't projected on, so their neighbours' counts and shares take in part of that weight."], "structure": {"cell": {"a": 10.589, "b": 2.956, "c": 7.254, "beta": 113.8}, "sites": [["Ag", "4i", 0.1276, 0, 0.3673], ["Ga", "4i", 0.1267, 0, 0.9949], ["Al", "4i", 0.3801, 0, 0.3185]], "relaxed_in": "r²SCAN", "starting_structure": "a calculated one from the Alexandria database"}, "values": {"filled_shells": {"Ag 4d": {"electrons_per_atom": 9.8, "centre_eV": -5.58, "lower_mark_eV": -6.7, "upper_mark_eV": -4.2}, "Ga 4s": {"electrons_per_atom": 1.2, "centre_eV": -6.0, "lower_mark_eV": -10.2, "upper_mark_eV": -1.3}, "Ga 4p": {"electrons_per_atom": 2.1, "centre_eV": -4.04, "lower_mark_eV": -8.7, "upper_mark_eV": -0.8}, "Al 3p": {"electrons_per_atom": 2.3, "centre_eV": -4.18, "lower_mark_eV": -8.4, "upper_mark_eV": -0.8}}, "states_at_the_fermi_level_per_eV_per_atom": 0.27, "mean_states_per_eV_per_atom_in_ranges_from_the_fermi_level": {"−1.5 to 0 eV": 0.31, "−0.3 to 0 eV": 0.28, "0 to 0.3 eV": 0.26, "0 to 1.5 eV": 0.31}, "shares_at_the_fermi_level_percent": {"Al 3p": 30, "Ga 4p": 30, "Ga 4s": 13, "Ag 4d": 7, "the rest": 21}, "states_at_the_fermi_level_per_eV_per_atom_of_its_element": {"Ag 4d": 0.057, "Ga 4s": 0.1, "Ga 4p": 0.24, "Al 3p": 0.24}}, "ground_state": {"method": "r²SCAN", "program": "our DFT code", "energy_above_hull_meV_per_atom": 64, "magnetic_order": "none"}, "notes_on_the_results": {"notes": ["Within 1.5 eV of the Fermi level the density of states, per eV and atom and averaged over about 0.1 eV, is highest (0.39) at the upper end of that range. Within 1.5 eV of the Fermi level it is lowest (0.24) at +0.45 eV."]}, "run_times": {"this_property": ["Our DFT code, r²SCAN single point with density of states (6 atoms, 13×13×13 k-mesh, 24×24×24 k-mesh for the density of states): 1.8 min on 16 vCPUs (Intel Xeon)."]}}